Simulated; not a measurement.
{"formula": "LaAm3N4", "space_group": "Cmmm", "property": "plasma frequency and Fermi velocity", "method": {"name": "r²SCAN", "program": "The DFT code and BoltzTraP2 26.3.1", "known_error": "In our tests on 28 metals, its plasma frequencies missed the measured ones by 13% in the median and were mostly too high, most of all in the magnets Fe and FeSn, at 1.7 and 2.6 times the measured."}, "notes": ["BoltzTraP2 interpolated the bands from 4752 irreducible k-points. The sums over the Fermi surface are at 300 K, without spin–orbit coupling. The plasma frequency is Drude's, unscreened. All electrons are taken to have one mean free path λ, which isn't calculated. Correlations that make electrons heavier are left out.", "In reality an actinide's 5f bands are much changed by spin–orbit coupling and by correlation, which are left out, so these figures are only a rough guide wherever those bands reach the Fermi level.", "These are the figures of the magnetic order that is given, and can change much with that order.", "The remaining notes are on the crystal's structure and ground state.", "Nearly all the compounds of Am from which the hull is built are copies of like elements' compounds, so a missing competing phase is likelier than usual.", "A partly filled 5f shell has several states in r²SCAN, and a calculation can end in one that is up to 0.1 eV per atom above the lowest, with another gap and another ranking of the magnetic orders. In our tests, r²SCAN's volumes for metals with moments on americium ran from 4 to 15% too large. In our tests against measurement, r²SCAN bound trivalent americium too weakly, by about 0.8 eV for each Am atom, and tetravalent by 0.4. So it can make americium divalent where it really isn't.", "The ground state's moments on americium are the spins alone, without the orbital moments that spin–orbit coupling brings. In trivalent americium, the usual kind, the orbital moment cancels the spin, so americium may really have no moment.", "DFT can miss strong correlation in the 5f bands of americium, so the real states at the Fermi level may be quite different.", "r²SCAN can give a metal moments that are too large, or that the real one lacks, and can choose the wrong order."], "caution": "The crystal's structure or ground state is in some doubt; see the notes after the results.", "values": {"plasma_frequency_eV": 1.84, "rms_fermi_velocity_1e5_m_per_s": 1.95, "resistivity_times_mean_free_path_1e-16_ohm_m2": 30.3, "lowest_plasma_frequency_eV": 1.39, "highest_plasma_frequency_eV": 2.25, "resistivity_times_mean_free_path_along_best_axis_1e-16_ohm_m2": 20.3, "resistivity_times_mean_free_path_along_worst_axis_1e-16_ohm_m2": 46.2, "spin_polarisation_of_current_percent": 100}, "structure": {"cell": {"a": 7.168, "b": 10.149, "c": 3.58}, "sites": [["La", "2a", 0, 0, 0], ["Am", "2b", 0.5, 0, 0], ["Am", "4f", 0.25, 0.25, 0.5], ["N", "4h", 0.2655, 0, 0.5], ["N", "4i", 0, 0.2584, 0]], "relaxed_in": "r²SCAN", "starting_structure": "a guess, made by putting other elements into another crystal's structure, with its cell estimated from like compounds, by learned potentials and a fit to DFT's volumes"}, "ground_state": {"method": "r²SCAN", "program": "dft", "energy_above_hull_meV_per_atom": 25, "magnetic_order": "ferromagnetic"}, "notes_on_the_results": {"notes": ["The plasma frequency is 2.25 eV along c, 1.78 along a and 1.39 along b, with a root mean square of 1.84.", "The resistivity times λ is 20.3 × 10⁻¹⁶ Ω m² along c, 35.4 along a and 46.2 along b, with a harmonic mean of 30.3.", "The mean plasma frequency is 1.84 eV for the majority spin and 0.04 eV for the minority spin, which add in squares. In these sums the two spins have 0.56 and 0.00 states per eV and atom. With one relaxation time, the current's spin polarisation is 100%, in favour of the majority spin.", "The remaining notes are on the crystal's structure and ground state.", "Spin–orbit coupling takes the ground state's density of states at the Fermi level from 0.58 to 0.97 per eV per atom. So large a change may come from a sharp peak, and is then unreliable."]}, "run_times": {"this_property": ["r²SCAN single point with band energies, 19 runs (8 atoms, 704 k-points, spin-polarised): from 47 s (bands at 320 k-points) to 2.2 min (bands at 573 k-points) on 16 vCPUs (Intel Xeon), summing to 29 min.", "BoltzTraP2, band interpolation and Boltzmann transport, 4 runs (8 atoms, 12 bands): from 5 s (112 irreducible k-points) to 18 s (1,720 irreducible k-points) on 4 vCPUs (AMD EPYC), summing to 36 s.", "BoltzTraP2, band interpolation and Boltzmann transport (8 atoms, 12 bands, 4,752 irreducible k-points): 90 s on 32 vCPUs (AMD EPYC).", "Together these used 8.7 vCPU-hours."]}}